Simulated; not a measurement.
{"formula": "Pd8Si2Sb", "space_group": "C2/m", "property": "electric field gradients and quadrupole couplings", "method": {"name": "r²SCAN", "program": "our DFT code", "known_error": "In our tests on 74 crystals, 83 quadrupole couplings of various elements lay typically 10% from the measured ones, and within 25% four times in five, though small ones can be far off."}, "notes": ["The gradients are for atoms at rest. Vzz is the tensor's principal value of largest size. A coupling is the size of eQVzz/h, for the isotope's tabulated quadrupole moment Q (Stone, IAEA, INDC(NDS)-0833, 2021). A site's number counts its element's sites in the structure's order.", "Spin–orbit coupling is left out, which can move the gradients at and beside Sb. In our tests it moved some heavy elements' by next to nothing, and Bi's in Bi₂Se₃ by over half."], "caution": "Some of these results are doubtful; see the notes after them.", "structure": {"cell": {"a": 14.84, "b": 3.911, "c": 6.175, "beta": 110.16}, "sites": [["Pd", "4i", 0.0952, 0, 0.4736], ["Pd", "4i", 0.1769, 0, 0.9571], ["Pd", "4i", 0.2992, 0, 0.685], ["Pd", "4i", 0.4632, 0, 0.2486], ["Si", "4i", 0.312, 0, 0.3093], ["Sb", "2a", 0, 0, 0]], "relaxed_in": "r²SCAN", "starting_structure": "a calculated one from the Alexandria database"}, "values": {"sites": {"Pd1": {"Vzz_1e21_V_per_m2": -3.02, "asymmetry": 0.37, "isotope": "105Pd", "quadrupole_coupling_size_MHz": 48.2, "highest_NQR_line_MHz": 14.1}, "Pd2": {"Vzz_1e21_V_per_m2": 1.76, "asymmetry": 0.95, "isotope": "105Pd", "quadrupole_coupling_size_MHz": 28.2, "highest_NQR_line_MHz": 7.51}, "Pd3": {"Vzz_1e21_V_per_m2": 1.28, "asymmetry": 0.8, "isotope": "105Pd", "quadrupole_coupling_size_MHz": 20.4, "highest_NQR_line_MHz": 5.56}, "Pd4": {"Vzz_1e21_V_per_m2": 7.42, "asymmetry": 0.29, "isotope": "105Pd", "quadrupole_coupling_size_MHz": 118, "highest_NQR_line_MHz": 35.0}, "Si": {"Vzz_1e21_V_per_m2": -1.02, "asymmetry": 0.07}, "Sb": {"Vzz_1e21_V_per_m2": -10.8, "asymmetry": 0.86, "Vzz_axis": "at 48° to its shortest bond (to Pd)", "isotope": "121Sb", "quadrupole_coupling_size_MHz": 142, "highest_NQR_line_MHz": 38.3}}}, "ground_state": {"method": "r²SCAN", "program": "our DFT code", "energy_above_hull_meV_per_atom": 8, "magnetic_order": "none"}, "notes_on_the_results": {"notes": ["By Löwdin's projections, Sb's p orbital along the axis of Vzz holds 1.17 electrons, and the two across it 1.09 each on average. These counts move charge from anions to cations, so they compare only between sites with like neighbours, and to about 0.03 electron. In our tests an imbalance of under 0.2 electron followed the gradient poorly.", "The gradient at Pd1, Pd2, Pd3 and Pd4 is what is left of large parts that cancel. In our repeats of gradients over 0.3 × 10²¹ V/m² that passed our other checks, our DFT code's and VASP's sizes differed by over a quarter at 3 of 36 sites of Pd and 12 of 55 of Pt.", "At Pd1, Pd2, Pd3, Pd4 and Si, a coarser mesh of k-points may change the gradient by up to a quarter, or by 0.04 × 10²¹ V/m² where it is small.", "Where the asymmetry is near 1, Vzz's sign and axis say little."]}, "run_times": {"this_property": ["Our DFT code, r²SCAN single point with electric field gradients, 2 runs (11 atoms): 11 s (560 k-points) and 24 s (1,280 k-points) on 16 vCPUs (AMD EPYC).", "Our DFT code, r²SCAN single point (11 atoms, 560 k-points): 19 s on 16 vCPUs (AMD EPYC).", "Together these used 14 vCPU-minutes."]}}